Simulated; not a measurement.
{"formula": "GeOF2", "space_group": "P2_1", "property": "band gap under pressure", "method": {"name": "r²SCAN+rVV10, from cells of slightly less and more volume with the shape and atoms relaxed, at 0 K", "program": "dft", "known_error": "In our tests of r²SCAN on nine mostly stiff crystals without moments, the gap's dE/d ln V was on average 1.0 eV from the measured one and its dE/dP 7 meV per GPa, though a soft crystal's error per GPa can be many times that."}, "notes": ["Its molecules, chains or layers are only weakly bound to one another, so the modulus, and any slope per GPa, is rough.", "The remaining notes are on the crystal's structure and ground state.", "The gap of a halide in r²SCAN+rVV10 is typically 25 to 35% too narrow, by our tests."], "caution": "The crystal's structure or ground state is in some doubt; see the notes after the results.", "structure": {"cell": {"a": 4.699, "b": 8.28, "c": 5.502, "beta": 90.13}, "sites": [["Ge", "2a", 0.0071, 0, 0.3338], ["Ge", "2a", 0.3201, 0.7418, 0.0145], ["O", "2a", 0.1832, 0.8198, 0.2812], ["O", "2a", 0.196, 0.5566, 0.917], ["F", "2a", 0.218, 0.4805, 0.4276], ["F", "2a", 0.2521, 0.1437, 0.4083], ["F", "2a", 0.3261, 0.215, 0.9276], ["F", "2a", 0.2848, 0.8818, 0.7886]], "relaxed_in": "r²SCAN+rVV10", "starting_structure": "a calculated one from the Open Quantum Materials Database"}, "values": {"gap_slope_with_pressure_meV_per_GPa": -64.0, "gap_slope_with_log_volume_eV": 1.07, "least_direct_gap_slope_with_log_volume_eV": 1.12, "hydrostatic_bulk_modulus_GPa": 16.7}, "ground_state": {"method": "r²SCAN+rVV10", "program": "dft", "energy_above_hull_meV_per_atom": 57, "band_gap_eV": 4.93, "magnetic_order": "none"}, "notes_on_the_results": {"notes": ["With 2% less and more volume (steps of 0.02 in ln V), and the shape and atoms relaxed, the pressure changes by +0.36 and −0.31 GPa, which is a bulk modulus of 16.7 GPa. Each 1% of volume changes a by 0.49%, b by 0.25% and c by 0.26%, and the angles too.", "The r²SCAN+rVV10 gap changes by −21 meV when squeezed and by +21 meV when stretched, so dE/d ln V is 1.07 eV and dE/dP is −64.0 meV per GPa.", "The least direct gap changes by −24 meV when squeezed and by +21 meV when stretched, so its dE/d ln V is 1.12 eV and its dE/dP is −66.9 meV per GPa.", "The remaining notes are on the crystal's structure and ground state.", "The crystal's relaxation moved far from the starting structure.", "Another structure of this formula, one from our own calculations in space group P2_1/c, whose strongest bonds, judged by their lengths, form layers, lies 47 meV per atom below the crystal."]}, "run_times": {"this_property": ["r²SCAN+rVV10 relaxation in a fixed cell, 7 runs (16 atoms, 180 k-points): from 13 s (1 step) to 34 s (5 steps) on 16 vCPUs (AMD EPYC), summing to 2.8 min.", "r²SCAN+rVV10 single point with band energies, 3 runs (16 atoms, bands at 69 k-points): from 10 s to 11 s (both of those: 40 k-points) on 16 vCPUs (AMD EPYC), summing to 32 s.", "Together these used 54 vCPU-minutes."]}}